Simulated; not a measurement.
{"material": "amorphous Ta₄₃Zr₄₃Y₁₄ oxide", "nominal_atomic_percent": {"O": 68.2, "Ta": 13.67, "Y": 4.45, "Zr": 13.67}, "how_its_cells_were_made": "The learned potential PET-MAD-S 1.6 cooled 6 melts of about 100 atoms (starting temperature 4000 to 4500 K) at 89 to 99 K/ps, with its pressure corrected to DFT's, to 45% of their starting temperature, and then to 300 K in a few ps. VASP, in r²SCAN+rVV10 without spin, then relaxed each glass's atoms and volume at 0 K. Springs kept the hot anions from pairing. So fast a quench leaves more disorder than a real glass has, and the composition may really crystallise or unmix.", "cell": "Number 2 of 6. One cell's values scatter about the glass's.", "atoms_in_the_cell": {"O": 66, "Ta": 13, "Y": 5, "Zr": 13}, "structure": {"method": "A learned potential's quench, last relaxed in r²SCAN+rVV10 by our DFT code.", "cubic_cell_side_angstrom": 10.867, "positions_angstrom": {"O": [[4.38, 9.0, 4.71], [5.03, 3.75, 3.49], [4.06, 1.38, 0.67], [8.6, 7.05, 10.25], [3.21, 3.81, 5.69], [7.13, 0.72, 4.64], [9.94, 0.4, 10.27], [3.83, 1.51, 8.84], [9.96, 8.14, 4.61], [10.09, 7.75, 7.43], [1.89, 0.22, 10.04], [8.13, 6.22, 3.98], [4.5, 7.63, 7.12], [2.43, 6.57, 10.69], [8.71, 4.91, 7.3], [6.28, 10.13, 10.86], [8.01, 1.13, 0.82], [10.6, 5.73, 9.02], [8.26, 9.27, 1.57], [1.47, 5.99, 2.13], [2.5, 0.56, 3.18], [0.74, 10.09, 1.89], [10.24, 7.44, 2.24], [2.64, 6.72, 5.38], [2.17, 8.78, 7.87], [4.95, 4.11, 7.58], [5.73, 7.41, 10.4], [4.7, 6.09, 2.01], [7.12, 4.56, 1.82], [0.88, 2.48, 4.22], [3.45, 10.49, 6.57], [6.3, 2.18, 6.6], [6.29, 1.4, 9.46], [1.69, 3.56, 9.57], [10.13, 4.54, 0.94], [7.51, 7.45, 7.04], [9.37, 3.54, 3.19], [7.11, 4.06, 4.89], [9.23, 2.18, 5.99], [2.12, 1.73, 7.16], [0.23, 5.3, 4.26], [2.64, 5.81, 7.95], [5.48, 6.38, 5.09], [8.93, 9.97, 6.22], [0.49, 10.68, 7.48], [8.15, 9.42, 9.49], [4.01, 9.89, 9.18], [0.28, 0.12, 4.98], [6.31, 10.05, 6.88], [5.44, 10.51, 2.56], [7.33, 8.96, 4.07], [0.08, 2.03, 1.75], [7.2, 7.09, 1.71], [9.4, 0.27, 3.12], [0.39, 3.86, 6.81], [6.96, 5.64, 8.94], [2.51, 8.05, 3.04], [4.53, 1.65, 4.94], [4.71, 4.32, 10.61], [1.34, 8.78, 5.29], [7.0, 2.15, 2.7], [3.67, 8.74, 0.99], [8.44, 1.39, 8.37], [0.36, 8.57, 10.33], [7.65, 3.7, 10.43], [2.39, 3.52, 1.74]], "Ta": [[8.02, 0.38, 9.94], [10.55, 9.18, 6.34], [8.58, 6.52, 8.23], [8.58, 7.82, 3.12], [3.08, 8.56, 6.09], [4.86, 0.4, 10.17], [6.24, 2.46, 4.43], [3.13, 6.98, 1.55], [0.47, 10.27, 0.04], [1.12, 4.75, 8.26], [2.39, 10.84, 8.1], [0.33, 0.72, 3.1], [7.3, 8.35, 0.11]], "Y": [[10.84, 6.54, 0.26], [3.09, 2.67, 3.7], [7.14, 3.52, 8.28], [9.31, 4.37, 5.21], [3.68, 7.72, 9.25]], "Zr": [[6.4, 5.33, 0.08], [7.7, 0.61, 6.58], [6.21, 5.47, 3.42], [0.38, 4.05, 2.51], [4.06, 5.54, 6.33], [4.16, 2.38, 6.87], [8.48, 3.12, 1.39], [3.68, 9.86, 2.86], [0.84, 7.15, 3.89], [0.29, 1.73, 6.15], [6.27, 8.44, 5.8], [7.43, 0.07, 2.68], [3.2, 3.11, 10.87]]}}, "density": {"method": "The volume that VASP's r²SCAN+rVV10 gave after the learned potential's quench.", "known_error": "It was 4% from the measured density (root mean square) in 45 oxide glasses and dense films.", "g_per_cm3": 6.52}, "thermal_conductivity": {"method": "Calculated by the harmonic theory of Allen and Feldman, in r²SCAN+rVV10 without spin, by our plane-wave PAW DFT code. That relaxed the cell's atoms again at its volume, to 0.003 eV/Å, and found its force constants by perturbation theory, at 500 eV and Γ. They were interpolated to 4×4×4 wavevectors, with the long-ranged forces of the Born charges. A mode's diffusivity sums its couplings to the others by the heat flux, and we gave that sum's delta function a Gaussian's standard deviation of 1.1 meV, which is four spacings of the lower half of the modes. The modes have Bose–Einstein statistics, and the structure is frozen at every temperature. Anharmonicity, the long free paths of sound waves, any electrons' heat and a film's interfaces are left out.", "known_error": "It usually reads low, and it failed its check on films. For about 55 bulk oxide glasses at room temperature, it gave a median 0.8 of the measured value, and 0.65 to 1.1 for eight in ten. About a quarter of those were measured as diffusivities, which we multiplied by our own heat capacities. For 19 oxide and nitride films the median was 0.8 too, but that range was 0.5 to 1.6, and it predicted the changes between one laboratory's films no better than assuming none. In–Zn and In–Ga–Zn oxides read 0.45 to 0.75, and no oxide of Hf or Zr could be checked. Other temperatures are nearly unchecked, and the cold values can be much lower still, as Si₃N₄'s was at 100 K.", "at_300_k_w_per_m_k": 0.814, "along_x_y_and_z_at_300_k_w_per_m_k": [0.874, 0.809, 0.757], "by_temperature_w_per_m_k": {"100 K": 0.425, "150 K": 0.573, "200 K": 0.68, "250 K": 0.758, "300 K": 0.814, "400 K": 0.885, "500 K": 0.925, "600 K": 0.949}}, "dielectric_response": {"method": "Perturbation theory in r²SCAN+rVV10 by our DFT code, on a shifted 2×2×2 mesh, with the ions' part from the harmonic modes at Γ. One soft mode can dominate that part in a cell.", "known_error": "These weren't themselves checked against measurements. In 356 oxide cells both constants were a median 2% above those of a method in VASP, whose static constant erred by about 25% against measured oxides. That one was 1.6 to 1.8 times too high for five of nine films with much La or Zr, and only 0.4 to 0.6 of the four highest measured constants, those of Nb₂O₅, SrTa₂O₆, LaLuO₃ and a bismuth borate.", "electronic_dielectric_constant": 4.33, "static_dielectric_constant": 20.3, "mean_born_charges_e": {"O": -2.44, "Ta": 5.59, "Y": 4.15, "Zr": 5.22}}, "run_times": ["r²SCAN+rVV10 relaxation, perturbation theory with a field and Allen–Feldman sums in our DFT code (97 atoms): 530 s on 16 vCPUs (AMD EPYC)."]}